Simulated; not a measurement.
{"formula": "Fe2(PO4)Cl", "space_group": "C2/c", "property": "magnetic ground state among collinear orders", "method": {"name": "r²SCAN+U (U = 2.5 eV on Fe)", "program": "dft", "known_error": "On oxides and halides with a U in our tests, it told rightly whether a magnet has a net moment or is an antiferromagnet in 158 of 184, missed measured ordered moments by 0.3 μB on average, and gave an order to 10 of 11 that really have none. Its competing phases and elements may have used one too. Put on one zero, their energies agreed within 0.13 meV per atom in nine of ten, but about one magnetic run in fifty ended in another state."}, "notes": ["The moments are spins alone, and a site's is that within a sphere whose radius is about 0.4 of its atom's shortest bond.", "A label such as Fe1 counts that element's sites, in the structure's order.", "In our tests on oxides, the gap in r²SCAN with a U missed measured ones by 0.5 eV on average, and was about as often too wide as too narrow."], "caution": "Some of these results are doubtful; see the notes after them.", "structure": {"cell": {"a": 13.681, "b": 9.248, "c": 9.347, "beta": 132.18}, "sites": [["Fe", "4a", 0, 0, 0], ["Fe", "4e", 0, 0.2845, 0.25], ["Fe", "8f", 0.1884, 0.2569, 0.1777], ["P", "8f", 0.2299, 0.0119, 0.4798], ["O", "8f", 0.1287, 0.1016, 0.289], ["O", "8f", 0.1487, 0.064, 0.0181], ["O", "8f", 0.1705, 0.3846, 0.351], ["O", "8f", 0.1976, 0.4049, 0.0413], ["Cl", "8f", 0.0695, 0.2723, 0.5742]], "relaxed_in": "r²SCAN+U (U = 2.5 eV on Fe)", "starting_structure": "a measured one from the Crystallography Open Database"}, "values": {"magnetic_order": "ferrimagnetic", "kind_of_order_is_decided_in_this_method": false, "net_moment_μB_per_formula_unit": 2.0, "magnetisation_T": 0.21, "site_moments_μB": {"Fe1": 3.41, "Fe2": [3.44, -3.44], "Fe3": [3.34, -3.34], "O1": [0.06, -0.02], "O2": [0.05, 0.01], "O3": [0.05, -0.05], "O4": [0.04, -0.04], "Cl": [0.05, 0.0]}, "list_of_orders": [{"order": "spins opposed in none of the Fe1–Fe3 pairs at 3.05 Å, none of the Fe2–Fe3 pairs at 3.08 Å, all of the Fe1–Fe3 pairs at 3.88 Å, none of the Fe1–Fe1 pairs at 4.67 Å, all of the Fe3–Fe3 pairs at 5.07 Å and all of the Fe2–Fe2 pairs at 5.11 Å", "energy_meV_per_magnetic_atom": -13.6}, {"order": "spins opposed in half of the Fe1–Fe3 pairs at 3.05 Å, none of the Fe2–Fe3 pairs at 3.08 Å, half of the Fe1–Fe3 pairs at 3.88 Å, all of the Fe1–Fe1 pairs at 4.67 Å, all of the Fe3–Fe3 pairs at 5.07 Å and all of the Fe2–Fe2 pairs at 5.11 Å", "energy_meV_per_magnetic_atom": -13.2}, {"order": "the ground state's order (spins opposed in half of the Fe1–Fe3 pairs at 3.05 Å, none of the Fe2–Fe3 pairs at 3.08 Å, half of the Fe1–Fe3 pairs at 3.88 Å, none of the Fe1–Fe1 pairs at 4.67 Å, all of the Fe3–Fe3 pairs at 5.07 Å and all of the Fe2–Fe2 pairs at 5.11 Å)", "energy_meV_per_magnetic_atom": -13.2}, {"order": "parallel spins", "energy_meV_per_magnetic_atom": 0}]}, "ground_state": {"method": "r²SCAN+U", "program": "dft", "energy_above_hull_meV_per_atom": 0}, "notes_on_the_results": {"notes": ["By their coarse meshes of k-points, the list's energies can be several meV off.", "The magnetic order is undecided, since the lowest states are too close to rank with confidence. One of them has opposed spins and no net moment, and the values are for another. Spins are opposed in half of the Fe1–Fe3 pairs at 3.05 Å and in none of the Fe2–Fe3 pairs at 3.08 Å. The pairs that Cl bridges at over 140° are Fe–Cl–Fe at 5.07 Å (170°), all opposed.", "No state is clearly lower than this one, of those found from 49 collinear starts. The list's distances and energies, per Fe, are from rougher runs with fewer k-points, on the structure relaxed from parallel spins. With the full k-points, and relaxed only where that promised a gain, this state lies 13.2 meV per Fe below parallel spins. Relaxing this order promised next to no gain, so its structure is the one to which the parallel start relaxed. The list leaves out further states, from −12.3 up.", "The electrons with a U may settle in several states, and this is the lowest that a search found in this cell. A run that starts from free atoms' orbitals, with high parallel spins, ends instead in another insulating state. That lies 4 meV per atom above the lowest state that a search of the orbitals finds, with both on a starting guess that a learned potential had relaxed and DFT hadn't."]}}